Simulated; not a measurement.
{"formula": "WFe4Pt", "space_group": "F-43m", "property": "surface energy and work function", "of": {"face": "(1 1 0)", "terminations": ["WFe2Pt, with 2 Fe at 1.19 Å beneath it as cut", "2 Fe, with WFe2Pt at 1.19 Å beneath it as cut"]}, "method": {"name": "r²SCAN on a slab", "program": "dft", "known_error": "In our r²SCAN tests on four faces of Fe and Ni, work functions were 0.25 to 1.0 eV too low, and Fe's mean surface energy matched measurement; other magnets' are untested."}, "notes": ["The slab was started in the crystal's magnetic order, and no other was tried at the face.", "The surface stress is rough: in our test on one face of a metal, it went from 0.8 to 1.9 N/m with the mesh and the thickness.", "The moments are sizes, for each element's outermost atoms, however deep those lie. Each is within a sphere whose radius is about 0.4 of its atom's shortest bond, so a change in that bond at the face changes the value by that alone.", "The cut breaks 21.9 Fe–Pt (2.79 Å), 21.9 W–Fe (2.79 Å), 18.8 Fe–Fe (2.36 to 2.39 Å) and 6.3 W–Pt (2.91 Å) bonds per nm², for the two new faces together.", "The slab's two sides differ, so its energy and stress are their means, and any pair of numbers is in the order of the terminations.", "The slab is bare and stoichiometric. A learned potential (PET-OMat) chose its cut and starting positions, from which r²SCAN relaxed it, with its middle held. A reconstruction may have been missed, and no other thickness was tried.", "The values leave out spin–orbit coupling.", "The remaining notes are on the crystal's structure and ground state.", "r²SCAN puts the magnetic metals Cr, Fe and Co too low in energy beside many of their compounds, so one that has been made can seem unstable, most of all where that element is among its competing phases.", "The magnetic orders were compared without spin–orbit coupling, which is strong on W, and can change which is lowest.", "r²SCAN can give a metal moments that are too large, or that the real one lacks, and can choose the wrong order."], "values": {"mean_surface_energy_J_per_m2": 2.52, "work_function_eV": [4.52, 3.97], "mean_tensile_surface_stress_averaged_over_directions_N_per_m": 2.4, "outer_atoms_move_out_from_slab_middle_A": [{"W": -0.3, "Fe": 0.06, "Pt": -0.25}, {"Fe": -0.01}], "moment_within_spheres_of_topmost_atoms_μB": [{"W": 1.03, "Fe": 2.94}, {"W": 0.78, "Fe": 3.11}], "their_moment_within_spheres_in_the_crystal_μB": [{"W": 1.02, "Fe": 2.54}, {"W": 1.02, "Fe": 2.54}]}, "structure": {"cell": {"a": 6.724}, "sites": [["W", "4a", 0, 0, 0], ["Fe", "16e", 0.6258, 0.6258, 0.6258], ["Pt", "4c", 0.25, 0.25, 0.25]], "relaxed_in": "r²SCAN", "starting_structure": "a calculated one from the Alexandria database", "slab": {"atoms": 30, "thickness_A": 11.9, "surface_cell": {"a": 4.75, "b": 6.72, "gamma": 90.0}}}, "ground_state": {"method": "r²SCAN", "program": "dft", "energy_above_hull_meV_per_atom": 148, "magnetic_order": "ferrimagnetic"}, "notes_on_the_results": {"notes": ["Another cut of this face gives 2.53 J/m², as the mean of its two sides.", "Another cut of this face gives 2.54 J/m²."]}, "run_times": {"this_property": ["The learned potential PET-OMat, first guess at the structure, which DFT may not use (6 atoms): 10 s on 4 vCPUs (AMD EPYC).", "The learned potential PET-OMat, screening and relaxations of candidate slabs, 3 runs (at most 96 atoms): from 48 s (1 face) to 1.9 min (7 faces) on 16 vCPUs, summing to 3.7 min.", "r²SCAN relaxation in a fixed cell, 7 runs (spin-polarised, cell with vacuum): from 47 s (18 atoms, 64 k-points, 5 steps) to 6.8 min (48 atoms, 32 k-points, 6 steps) on 16 vCPUs, summing to 21 min.", "r²SCAN single point, 11 runs (spin-polarised): from 20 s (18 atoms, 144 k-points, cell with vacuum) to 11 min (60 atoms, 54 k-points, cell with vacuum) on 16 vCPUs, summing to 45 min.", "r²SCAN single point, 3 runs (6 atoms, spin-polarised): from 4.6 min (2,448 k-points) to 8.4 min (3,024 k-points) on 4 vCPUs (Intel Xeon), summing to 18 min.", "Together these used 20 vCPU-hours.", "These runs were for 7 cuts of its faces together."]}}